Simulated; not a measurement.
{"formula": "Sc2Zn2Al", "space_group": "P4/mbm", "property": "optical response and colour of a metal", "method": {"name": "r²SCAN", "program": "dft", "known_error": "In our tests on 21 metals, its reflectance near 633 nm missed the measured one by 4 percentage points in the median, but by 19 to 28 in copper, TiN and AuAl₂, and in an earlier test by 38 in VN."}, "notes": ["The spectrum is that of independent particles, without local fields or spin–orbit coupling. The free electrons' damping isn't calculated, but taken as 0.1 eV. The transitions between bands are smeared by 0.1 eV, and their lifetimes, which would smooth peaks and dips, are left out.", "A reflectance is a flat surface's at normal incidence, and the colour is that of its mirror reflection in daylight. They and ε are means over polarisations. The film is free-standing and has that mean ε, and the sunlight is AM1.5G. The sphere is far smaller than the wavelength, and a value for a range is a mean over photon energy.", "The lowest plasmon is taken as the first energy at which ε₁ rises through zero with an ε₂ under 2, or under 5 if that zero is sharp. The strongest peak of energy loss can lie far higher. Over 8 eV ε₁ often grazes zero, so the plasmon can be many eV wide, and another zero could have counted. Its energy hasn't been tested against measurement."], "values": {"unscreened_plasma_energy_of_free_electrons_eV": 4.23, "least_unscreened_plasma_energy_over_polarisations_eV": 3.75, "polarisation_of_plasmon_and_onset": "along c", "lowest_plasmon_eV": 13.99, "interband_onset_eV": null, "reflectance_percent": {"450 nm": 54, "550 nm": 57, "633 nm": 55, "650 nm": 56}, "permittivity_at_633_nm": {"ε1": -4.8, "ε2": 18}, "interband_ε2": {"0.5 eV": 33, "0.75 eV": 24, "1 eV": 30, "1.25 eV": 35, "1.5 eV": 23, "2 eV": 18, "3 eV": 7.5, "5 eV": 11}, "plasmonic_quality_−ε1/ε2_at_633_nm": 0.26, "colour_CIELAB": {"L*": 80, "a*": -2, "b*": 2, "C*": 3}, "sunlight_absorbed_by_an_opaque_piece_percent": 38, "daylight_through_a_10_nm_film_percent": 28, "width_of_hyperbolic_range_eV": 0.0, "absorption_of_a_small_sphere_in_water_um2_per_um3": {"400 to 700 nm": 22, "700 to 1350 nm": 5.4}, "mean_interband_ε2_from_800_to_2500_nm": 29}, "structure": {"cell": {"a": 6.735, "c": 4.054}, "sites": [["Sc", "4g", 0.1702, 0.6702, 0], ["Zn", "4h", 0.3704, 0.8704, 0.5], ["Al", "2b", 0, 0, 0.5]], "relaxed_in": "r²SCAN", "starting_structure": "a calculated one from the Alexandria database"}, "ground_state": {"method": "r²SCAN", "program": "dft", "energy_above_hull_meV_per_atom": 35, "magnetic_order": "none"}, "notes_on_the_results": {"notes": ["The free electrons' plasma energy is 4.23 eV (3.7 across c and 5.1 along c). The plasmon is given for light polarised along c, where the crystal conducts best. That polarisation's ε₁ first rises through zero at 2.13 eV, but with an ε₂ of 7.2 that is too damped to count as a plasmon. The lowest zero that is sharp, or has little loss, is the plasmon at 13.99 eV.", "Up to 8 eV, the mean ε₂ of the transitions between bands has local peaks of 39 at 1.2 eV and 11 at 5.0 eV. For light polarised along c, the ε₂ of the transitions between bands is already over 1 at 0.3 eV, the lowest energy that is looked at, so no onset is given. A clear window, in which it stays under 1 just above the plasmon, is looked for only where the plasmon lies under 5 eV.", "At 633 nm, by axis, ε is −6.3 + 24i across c and −1.9 + 6.6i along c. Depending on the polarisation, it reflects 62% across c and 43% along c, a contrast of 19 points.", "Between 0.5 and 5 eV, a small sphere of it in water absorbs with its most prominent peak at 3.25 eV, where its cross-section for each volume is 51 μm² per μm³ and ε is −2.2 + 5.3i for the polarisation that absorbs most. The sphere's plasmon needs ε₁ near −3.5 and a small ε₂.", "From 2.13 eV to 3.57 eV, ε₁ is negative for one polarisation and positive for another, and that is the widest of several such stretches. But to count as hyperbolic it has to be larger in size than ε₂ in both, and no such range is 0.05 eV wide. Within that stretch it comes nearest at 2.48 eV, where ε is −9.7 + 12i across c and 2.9 + 8.6i along c."]}, "run_times": {"this_property": ["r²SCAN single point with independent-particle optics (10 atoms, 350 k-points, 175-point k-mesh for the optics, 126 bands, k·p interpolation between the k-points): 66 s on 4 vCPUs (AMD EPYC)."]}}